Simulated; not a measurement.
{"material": "amorphous SiO₂/largely crystalline HfO₂ with an oxide layer of 50% Dy and 50% Pr", "family": "dipole layers between amorphous silica and largely crystalline hafnia", "design": {"dopant": "Pr", "codopant": "Dy", "share": 50}, "added_cations_1e14_per_cm2": {"Dy": 3.63, "Pr": 3.63}, "method": "Learned potentials made this structure. NEP89 quenched the two films, and PET-MAD relaxed them, and then, with every mass set to 25 u, melted the middle of the stack at 5000 K, held it at 3200 K for 4.5 ps, cooled it to 1400 K in 9 ps and then to 100 K, and relaxed it. r²SCAN in our DFT code at 500 eV (PAW, Γ point, dipole correction) then relaxed it for up to 12 steps, towards 0.12 eV/Å. Atoms tagged 0 stayed where the potentials put them, and those tagged 2 moved as one body. The undoped stacks' and crystalline oxides' values were calculated beforehand in our DFT code, with the same PAW files. A threshold shift is the vacuum step of a blank, which is the same stack with a layer of HfO₂, less this stack's. The learned potential is poor for open 4f shells, so it melted Y in place of Dy, and only the DFT relaxation tells the two apart. There Dy is trivalent, with its 4f electrons held in the core, so their levels are left out of the gap. The learned potential is poor for open 4f shells, so it melted La in place of Pr, and only the DFT relaxation tells the two apart. There Pr is trivalent, with its 4f electrons held in the core, so their levels are left out of the gap.", "check_against_measurements": "This method missed its check: for six elements, differences between mean shifts were 0.32 V off, where 0.25 was allowed and predicting no change gives 0.44. That supports a large change's direction, and not its size. The other quantities are unchecked. Measured with Dy alone, in other stacks: about −0.25 V from a 1 nm cap, of which an unknown share reached the interface (Van Elshocht et al., Journal of Vacuum Science and Technology B 27, 209, 2009). No measured shift was compared for Pr.", "limits": "There is no silicon channel, gate metal or fixed charge, and the layer was put at the interface by hand. The potentials have no explicit long-range electrostatics. PET-MAD's energies favour large dipoles more than r²SCAN's do, so it probably exaggerates differences between layers. The slab's free faces can set its gap. The melt's height is fixed by an assumed volume for each oxide, which the added thickness mostly repeats.", "note": "This is one small glass. Its step scatters from glass to glass by 0.6 to 1.2 V, depending on the layer, so only the mean of many is a prediction. A state's shares are as our DFT code divides it among the atoms, and another division would give other shares.", "caution": "Some of these results are doubtful; see the notes after them.", "zero_of_the_shifts": "The blank only adds HfO₂ to HfO₂, which should shift nothing, yet its vacuum step lies 0.26 ± 0.05 V from that of the stack with no layer, for an unknown cause. So the zero of these shifts is unsure by about that much, and those from the blank were mostly more negative than the measured ones.", "threshold_shift_of_all_cells_V": {"mean": -0.549, "standard_error": 0.068, "cells": 128, "mean_from_the_stack_with_no_layer": -0.284}, "r2SCAN": {"vacuum_step_hafnia_less_silica_eV": -0.129, "slab_gap_eV": 4.008, "highest_filled_state_shares": {"Si": 0.0, "O": 0.94, "Hf": 0.06, "Pr": 0.01, "Dy": 0.0}, "lowest_empty_state_shares": {"Si": 0.12, "O": 0.6, "Hf": 0.03, "Pr": 0.17, "Dy": 0.07}, "threshold_shift_V": -1.411, "largest_force_left_eV_per_angstrom": 0.091, "dopants": {"Dy": {"effective_coordination_number": 5.5, "oxygen_bond_angstrom": 2.274, "share_of_its_oxygens_on_Si": 0.68, "share_of_its_oxygens_on_Hf": 0.42}, "Pr": {"effective_coordination_number": 6.23, "oxygen_bond_angstrom": 2.435, "share_of_its_oxygens_on_Si": 0.5, "share_of_its_oxygens_on_Hf": 0.64}}, "Si_O_Si_bridges": 38, "oxygens_on_one_Si": 19, "O_O_bonds": 0}, "structure_from_the_learned_potentials": {"cell_angstrom": [10.5, 10.5, 30.0], "elements": "Si O Si O O O O Si Si Si O Si Si O O O O O Si O O O Si Si O O Si O O Si Si O Si O O O O O Si O O Si O O O O O Si Si O O O O Si Si O O O O O O Si Si O O O O Si O Si O O O Hf Hf O Hf Hf O Hf Hf O O O O O O O O O Hf Hf Hf O O O O O O O Hf Hf Hf Hf O O O O Hf O O O Hf O O Hf O O O O O Hf O O O O O Hf O O O O Hf O Hf Hf Hf Hf O O O O O Hf O O Pr O O O Dy Pr Pr Dy Dy Dy O O O O O Pr O O", "tags": "11111001000011011001110101010110000100111000010100101100000111001011101122211121121121111122211112121112121211111212221211212212111211111211122111111111111111111111", "positions_angstrom": [[6.519, 6.552, 10.261], [6.01, 1.286, 12.454], [2.385, 5.011, 15.042], [5.224, 0.457, 14.763], [7.193, 0.419, 10.211], [4.228, 0.771, 6.414], [3.615, 0.023, 8.768], [10.13, 6.225, 10.515], [8.544, 1.323, 6.53], [1.654, 8.799, 7.034], [7.317, 7.693, 6.511], [6.32, 3.353, 6.566], [7.905, 4.295, 11.431], [7.236, 2.905, 10.638], [10.498, 6.438, 8.955], [6.512, 5.18, 11.309], [0.846, 5.474, 11.367], [3.289, 8.769, 6.865], [4.272, 9.977, 7.383], [7.056, 7.58, 11.388], [5.824, 7.723, 13.835], [3.371, 9.006, 15.397], [1.027, 1.058, 6.245], [5.735, 3.069, 9.547], [3.034, 5.487, 8.431], [4.678, 2.575, 10.587], [7.544, 6.204, 7.153], [8.41, 3.802, 12.821], [8.376, 9.32, 8.394], [2.186, 1.451, 11.936], [7.34, 1.334, 11.538], [3.107, 3.1, 7.54], [0.102, 6.146, 7.375], [7.594, 2.522, 5.981], [7.888, 10.376, 6.114], [8.417, 8.608, 13.426], [9.104, 5.886, 6.846], [1.35, 9.315, 8.575], [1.833, 4.291, 10.948], [9.81, 10.487, 10.219], [3.35, 4.968, 10.968], [2.081, 4.222, 8.075], [1.308, 1.248, 7.85], [0.946, 4.78, 7.068], [2.177, 1.953, 5.467], [1.764, 3.057, 11.978], [8.712, 1.345, 8.174], [4.796, 0.455, 13.211], [7.343, 9.203, 7.114], [6.665, 4.953, 6.573], [8.656, 1.144, 12.374], [1.139, 9.95, 5.987], [3.559, 1.604, 12.883], [4.115, 5.531, 9.606], [8.544, 0.18, 9.298], [5.803, 9.532, 7.506], [6.145, 2.661, 8.044], [0.892, 7.412, 6.725], [7.179, 6.339, 8.732], [8.948, 5.076, 10.493], [1.453, 3.742, 9.488], [7.265, 7.538, 13.096], [2.012, 0.276, 8.962], [4.918, 3.121, 5.729], [3.465, 5.061, 13.778], [10.025, 1.533, 5.885], [2.05, 0.898, 10.448], [8.41, 7.213, 16.8], [5.335, 4.597, 9.173], [3.613, 2.255, 6.24], [4.901, 6.884, 10.036], [8.963, 7.294, 18.339], [1.915, 9.714, 22.684], [8.921, 8.043, 23.815], [0.182, 5.606, 22.206], [1.618, 6.946, 18.399], [8.899, 2.718, 21.573], [9.416, 10.32, 16.682], [8.931, 4.617, 22.712], [2.465, 8.073, 16.998], [5.313, 7.637, 19.958], [7.172, 6.798, 23.942], [6.969, 3.72, 17.044], [7.244, 1.079, 21.383], [5.419, 1.65, 23.389], [0.439, 3.895, 17.71], [8.749, 2.034, 19.568], [0.719, 9.161, 16.528], [9.01, 3.518, 15.63], [7.117, 6.57, 20.305], [3.662, 0.315, 23.222], [7.163, 0.314, 23.233], [5.419, 8.051, 23.808], [6.935, 9.096, 20.06], [3.679, 3.69, 21.149], [0.062, 1.27, 17.649], [8.763, 4.679, 18.75], [3.674, 9.237, 24.525], [2.096, 9.705, 18.796], [8.922, 1.647, 23.405], [0.401, 0.27, 19.511], [10.388, 5.69, 18.405], [3.821, 0.514, 19.353], [3.682, 5.609, 22.205], [1.078, 0.68, 12.785], [1.921, 1.651, 23.387], [0.13, 6.228, 20.297], [1.91, 7.144, 22.008], [7.426, 4.696, 15.298], [3.661, 1.135, 21.372], [4.344, 7.85, 17.866], [3.517, 1.479, 17.532], [1.951, 2.7, 21.563], [5.432, 4.623, 22.702], [9.821, 0.328, 14.854], [0.161, 0.313, 23.232], [5.412, 7.143, 22.002], [3.671, 6.796, 23.945], [2.856, 4.002, 16.213], [0.167, 9.233, 24.533], [1.95, 1.79, 19.55], [7.189, 0.539, 19.316], [7.161, 9.236, 24.533], [3.674, 6.434, 20.296], [1.931, 4.621, 22.703], [0.172, 6.792, 23.951], [7.16, 3.692, 21.217], [7.187, 5.607, 22.204], [0.192, 3.634, 21.187], [7.034, 6.456, 16.434], [5.492, 1.828, 19.648], [5.42, 9.716, 22.673], [1.822, 2.491, 17.2], [0.251, 8.879, 20.427], [8.873, 3.024, 17.743], [8.723, 8.096, 20.175], [5.425, 2.71, 21.585], [1.918, 8.046, 23.813], [1.073, 8.408, 13.487], [3.923, 9.082, 20.331], [0.148, 1.074, 21.36], [8.924, 7.14, 22.007], [8.915, 9.71, 22.687], [2.08, 7.948, 20.131], [4.132, 9.654, 12.598], [5.951, 3.676, 14.475], [3.464, 7.616, 13.398], [8.127, 8.758, 16.391], [9.861, 7.459, 11.451], [5.555, 10.386, 18.101], [9.902, 9.652, 12.198], [5.515, 2.089, 16.548], [5.68, 8.87, 16.192], [4.723, 3.643, 12.708], [1.566, 10.244, 14.794], [10.214, 6.739, 13.952], [7.945, 6.16, 13.72], [9.662, 6.414, 16.142], [0.909, 4.845, 14.34], [7.808, 1.122, 17.247], [1.518, 1.838, 15.384], [10.167, 2.562, 13.919], [9.056, 9.941, 18.929], [2.392, 6.581, 15.579]]}, "structure_after_r2SCAN": {"cell_angstrom": [10.5, 10.5, 30.0], "elements": "Si O Si O O O O Si Si Si O Si Si O O O O O Si O O O Si Si O O Si O O Si Si O Si O O O O O Si O O Si O O O O O Si Si O O O O Si Si O O O O O O Si Si O O O O Si O Si O O O Hf Hf O Hf Hf O Hf Hf O O O O O O O O O Hf Hf Hf O O O O O O O Hf Hf Hf Hf O O O O Hf O O O Hf O O Hf O O O O O Hf O O O O O Hf O O O O Hf O Hf Hf Hf Hf O O O O O Hf O O Pr O O O Dy Pr Pr Dy Dy Dy O O O O O Pr O O", "tags": "11111001000011011001110101010110000100111000010100101100000111001011101122211121121121111122211112121112121211111212221211212212111211111211122111111111111111111111", "positions_angstrom": [[6.461, 6.66, 10.193], [5.937, 1.283, 12.343], [2.151, 5.077, 14.855], [5.146, 0.384, 14.622], [7.167, 0.472, 10.145], [4.228, 0.771, 6.414], [3.615, 0.023, 8.768], [10.069, 6.257, 10.517], [8.544, 1.323, 6.53], [1.654, 8.799, 7.034], [7.317, 7.693, 6.511], [6.32, 3.353, 6.566], [7.757, 4.399, 11.436], [7.103, 3.002, 10.608], [10.498, 6.438, 8.955], [6.424, 5.326, 11.253], [0.843, 5.566, 11.338], [3.289, 8.769, 6.865], [4.272, 9.977, 7.383], [6.984, 7.733, 11.247], [5.624, 7.688, 13.641], [3.183, 9.009, 15.176], [1.027, 1.058, 6.245], [5.662, 3.102, 9.518], [3.034, 5.487, 8.431], [4.55, 2.62, 10.502], [7.544, 6.204, 7.153], [8.079, 3.916, 12.89], [8.376, 9.32, 8.394], [2.14, 1.504, 11.883], [7.256, 1.422, 11.446], [3.107, 3.1, 7.54], [0.102, 6.146, 7.375], [7.594, 2.522, 5.981], [7.888, 10.376, 6.114], [8.044, 8.939, 13.256], [9.104, 5.886, 6.846], [1.35, 9.315, 8.575], [1.826, 4.383, 10.919], [9.811, 10.48, 10.203], [3.339, 5.072, 10.935], [2.081, 4.222, 8.075], [1.308, 1.248, 7.85], [0.946, 4.78, 7.068], [2.177, 1.953, 5.467], [1.839, 3.144, 11.95], [8.712, 1.345, 8.174], [4.734, 0.424, 13.07], [7.343, 9.203, 7.114], [6.665, 4.953, 6.573], [8.625, 1.36, 12.198], [1.139, 9.95, 5.987], [3.489, 1.588, 12.858], [4.12, 5.583, 9.571], [8.544, 0.18, 9.298], [5.803, 9.532, 7.506], [6.145, 2.661, 8.044], [0.892, 7.412, 6.725], [7.179, 6.339, 8.732], [8.941, 5.039, 10.558], [1.435, 3.775, 9.486], [7.108, 7.68, 12.956], [2.012, 0.276, 8.962], [4.918, 3.121, 5.729], [3.265, 5.166, 13.636], [10.025, 1.533, 5.885], [2.041, 0.967, 10.398], [8.17, 7.218, 16.538], [5.319, 4.633, 9.131], [3.613, 2.255, 6.24], [4.858, 6.973, 9.902], [8.665, 7.302, 18.086], [1.626, 9.723, 22.378], [8.632, 8.052, 23.508], [-0.107, 5.615, 21.9], [1.374, 6.947, 18.106], [8.615, 2.741, 21.282], [9.161, 10.359, 16.362], [8.641, 4.626, 22.405], [2.208, 8.14, 16.783], [5.031, 7.633, 19.658], [6.882, 6.807, 23.636], [6.791, 3.77, 16.797], [6.941, 1.099, 21.074], [5.13, 1.66, 23.082], [0.192, 3.924, 17.494], [8.54, 1.992, 19.298], [0.455, 9.194, 16.252], [8.839, 3.511, 15.436], [6.827, 6.583, 20.003], [3.373, 0.324, 22.915], [6.874, 0.324, 22.926], [5.129, 8.06, 23.501], [6.657, 9.113, 19.776], [3.391, 3.705, 20.841], [-0.176, 1.282, 17.336], [8.534, 4.69, 18.55], [3.384, 9.246, 24.218], [1.833, 9.7, 18.466], [8.632, 1.656, 23.098], [0.102, 0.305, 19.214], [10.125, 5.718, 18.133], [3.556, 0.515, 19.044], [3.393, 5.619, 21.898], [0.966, 0.792, 12.667], [1.631, 1.66, 23.08], [-0.123, 6.305, 20.01], [1.621, 7.153, 21.701], [7.252, 4.669, 15.04], [3.385, 1.149, 21.056], [4.102, 7.838, 17.6], [3.255, 1.446, 17.21], [1.661, 2.718, 21.27], [5.143, 4.632, 22.395], [9.673, 0.367, 14.556], [-0.128, 0.322, 22.925], [5.123, 7.152, 21.696], [3.382, 6.805, 23.639], [2.615, 4.117, 16.06], [-0.122, 9.242, 24.226], [1.683, 1.808, 19.23], [6.931, 0.529, 19.029], [6.872, 9.245, 24.226], [3.382, 6.448, 19.997], [1.642, 4.63, 22.396], [-0.117, 6.801, 23.645], [6.874, 3.7, 20.905], [6.897, 5.616, 21.898], [-0.092, 3.663, 20.877], [6.805, 6.464, 16.149], [5.221, 1.852, 19.307], [5.131, 9.725, 22.366], [1.596, 2.561, 16.992], [-0.025, 8.936, 20.133], [8.646, 3.057, 17.509], [8.446, 8.121, 19.894], [5.14, 2.72, 21.275], [1.628, 8.055, 23.506], [0.942, 8.536, 13.316], [3.64, 9.094, 20.023], [-0.107, 1.106, 21.064], [8.635, 7.149, 21.7], [8.626, 9.719, 22.38], [1.79, 7.956, 19.852], [4.05, 9.679, 12.38], [5.702, 3.647, 14.345], [3.248, 7.68, 13.226], [7.918, 8.758, 16.101], [9.745, 7.485, 11.442], [5.321, 10.391, 17.794], [9.752, 9.741, 12.224], [5.336, 2.066, 16.359], [5.471, 8.81, 15.951], [4.49, 3.66, 12.629], [1.437, 10.356, 14.652], [10.178, 6.779, 13.869], [7.918, 6.368, 13.558], [9.456, 6.401, 15.966], [0.699, 4.815, 14.126], [7.559, 1.147, 16.958], [1.312, 1.964, 15.158], [10.034, 2.638, 13.726], [8.779, 9.946, 18.615], [1.984, 6.669, 15.287]]}, "notes_on_the_results": {"known_limit": "Where our DFT code holds a lanthanide's 4f shell in the core, it uses pslibrary's PAW files with an added f projector. That projector was set by agreement with VASP, so a repeat in VASP isn't wholly independent. "}, "run_times": ["melt and quench of 2 cells with the learned potential PET-MAD, 64 runs (164 atoms): 3,172 to 6,674 s each on 4 vCPUs (AMD EPYC, Intel Xeon).", "r²SCAN relaxation in our DFT code, 128 runs (164 atoms): 151 to 1,107 s each on 16 vCPUs (AMD EPYC, Intel Xeon).", "HSE06 single point in our DFT code, 4 runs (164 atoms): 592 to 872 s each on 16 vCPUs (AMD EPYC, Intel Xeon)."]}